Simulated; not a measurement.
{"formula": "B2S3", "space_group": "Cc", "property": "spin–orbit splittings at the band edges", "method": {"name": "r²SCAN with spin–orbit coupling", "program": "dft", "known_error": "In our tests on 11 semiconductors with no atom heavier than tellurium, r²SCAN's split-off energies were typically 5% under the measured ones (in Carrier and Wei, arXiv:cond-mat/0403409), while its gaps are usually too narrow, and its spin splittings have had only one test against measurement (Sakano et al., arXiv:1205.3005)."}, "notes": ["The bands, and so the gap, were made self-consistent with spin–orbit coupling, with no atom moved.", "Coordinates of k are in the reciprocal axes of the conventional cell.", "The remaining notes are on the crystal's structure and ground state.", "The gap in r²SCAN is typically 20 to 30% too narrow, by our tests."], "values": {"r²SCAN_gap_without_the_coupling_eV": 2.4, "r²SCAN_gap_with_the_coupling_eV": 2.39, "valence_top_at": "near k = (0, 0.21, 0)", "conduction_bottom_at": "near k = (0.17, 0, −0.35)", "valence_spin_splitting_meV": 9, "conduction_spin_splitting_meV": 2}, "measured": ["Measured on B2S3 (phase not stated): band gap 3.7 eV."], "structure": {"cell": {"a": 9.799, "b": 5.571, "c": 6.067, "beta": 120.64}, "sites": [["B", "4a", 0, 0.0605, 0], ["B", "4a", 0.1638, 0.4063, 0.4905], ["S", "4a", 0.0453, 0.4024, 0.1119], ["S", "4a", 0.1914, 0.1027, 0.6319], ["S", "4a", 0.3693, 0.431, 0.1253]], "relaxed_in": "r²SCAN", "starting_structure": "a calculated one from the Open Quantum Materials Database"}, "ground_state": {"method": "r²SCAN", "program": "dft", "energy_above_hull_meV_per_atom": 80, "magnetic_order": "none"}, "notes_on_the_results": {"notes": ["Without the coupling, neither edge is a threefold level that lies clear of the other bands, so no split-off energy is given.", "Spins at the valence edge: the band's two branches lie 9.0 meV apart. The edge is a valley away from the k-points at which time reversal makes them meet, so it has no linear coefficient. Of such points the band comes nearest to the edge at Γ, 29 meV lower, near which its branches part by 2αk, with α of 0.07 eV Å across [3 0 2] and next to nothing along it.", "Spins at the conduction edge: the band's two branches lie 1.6 meV apart. The edge is a valley away from the k-points at which time reversal makes them meet, so it has no linear coefficient.", "The remaining notes are on the crystal's structure and ground state.", "The crystal lies 80 meV per atom above another structure of this formula, one from our own calculations in space group Cm, whose strongest bonds, judged by their lengths, form layers.", "Another structure of this formula, a measured one (COD 1510827) in space group P2_1/c, whose strongest bonds, judged by their lengths, form layers, lies 73 meV per atom below the crystal."]}, "run_times": {"this_property": ["r²SCAN+SOC single point with band energies (10 atoms, 4×4×4 k-mesh, with a search for the band edges over many further k-points): 17 s on 16 vCPUs (AMD EPYC)."]}}